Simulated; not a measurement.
{"formula": "Pd6AuSn", "space_group": "P4/mmm", "property": "optical response and colour of a metal", "method": {"name": "r²SCAN", "program": "dft", "known_error": "In our tests on 21 metals, its reflectance near 633 nm missed the measured one by 4 percentage points in the median, but by 19 to 28 in copper, TiN and AuAl₂, and in an earlier test by 38 in VN."}, "notes": ["The spectrum is that of independent particles, without local fields or spin–orbit coupling. The free electrons' damping isn't calculated, but taken as 0.1 eV. The transitions between bands are smeared by 0.1 eV, and their lifetimes, which would smooth peaks and dips, are left out.", "A reflectance is a flat surface's at normal incidence, and the colour is that of its mirror reflection in daylight. They and ε are means over polarisations. The film is free-standing and has that mean ε, and the sunlight is AM1.5G. The sphere is far smaller than the wavelength, and a value for a range is a mean over photon energy.", "The lowest plasmon is taken as the first energy at which ε₁ rises through zero with an ε₂ under 2, or under 5 if that zero is sharp."], "caution": "The crystal's structure or ground state is in some doubt; see the notes after the results.", "values": {"unscreened_plasma_energy_of_free_electrons_eV": 5.01, "polarisation_of_plasmon_and_onset": "none, as they are those of the mean ε", "lowest_plasmon_eV": null, "interband_onset_eV": null, "reflectance_percent": {"450 nm": 54, "550 nm": 59, "633 nm": 60, "650 nm": 61}, "permittivity_at_633_nm": {"ε1": -6.8, "ε2": 17}, "interband_ε2": {"0.5 eV": 92, "0.75 eV": 54, "1 eV": 31, "1.25 eV": 25, "1.5 eV": 22, "2 eV": 17, "3 eV": 11, "5 eV": 5.9}, "plasmonic_quality_−ε1/ε2_at_633_nm": 0.39, "colour_CIELAB": {"L*": 81, "a*": 0, "b*": 4, "C*": 4}, "sunlight_absorbed_by_an_opaque_piece_percent": 34, "daylight_through_a_10_nm_film_percent": 27, "width_of_hyperbolic_range_eV": 0.0, "absorption_of_a_small_sphere_in_water_um2_per_um3": {"400 to 700 nm": 19, "700 to 1350 nm": 4.9}, "mean_interband_ε2_from_800_to_2500_nm": 41}, "structure": {"cell": {"a": 4.046, "c": 7.705}, "sites": [["Pd", "1a", 0, 0, 0], ["Pd", "1b", 0, 0, 0.5], ["Pd", "4i", 0, 0.5, 0.2526], ["Au", "1c", 0.5, 0.5, 0], ["Sn", "1d", 0.5, 0.5, 0.5]], "relaxed_in": "r²SCAN", "starting_structure": "a calculated one from the Alexandria database"}, "ground_state": {"method": "r²SCAN", "program": "dft", "energy_above_hull_meV_per_atom": 18, "magnetic_order": "none"}, "notes_on_the_results": {"notes": ["The free electrons' plasma energy is 5.01 eV (5.0 across c and 5.1 along c). The mean ε₁ first rises through zero at 6.97 eV, but with an ε₂ of 3.3 that is too damped to count as a plasmon. With such a loss a zero counts only if its width is under a fifth of its energy, and this one's width is 6.83 eV. The mean ε has no plasmon up to 24 eV.", "The mean ε₂ of the transitions between bands is already over 1 at 0.3 eV, the lowest energy that is looked at, so no onset is given.", "At 633 nm, depending on the polarisation, it reflects 60% across c and 62% along c, a contrast of 3 points by the unrounded values.", "The absorption of a small sphere of it in water has no strong, clear peak between 0.5 and 5 eV, but rises to 78 μm² per μm³ by 5 eV. The sphere's plasmon needs ε₁ near −3.5 and a small ε₂.", "From 6.86 eV to 7.14 eV, ε₁ is negative for one polarisation and positive for another. But to count as hyperbolic it has to be larger in size than ε₂ in both, and no such range is 0.05 eV wide. Within that stretch it comes nearest at 7.04 eV, where ε is 0.18 + 3.4i across c and −0.19 + 3.2i along c.", "The remaining notes are on the crystal's structure and ground state.", "Another structure of this formula, one built by analogy with a form of Pd₆AuCd, in space group C2/m, lies 18 meV per atom below the crystal."]}, "run_times": {"this_property": ["r²SCAN single point with independent-particle optics (8 atoms, 486 k-points, 141 bands, k·p interpolation between the k-points): 90 s on 4 vCPUs (AMD EPYC)."]}}